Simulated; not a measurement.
{"formula": "SrPbCdO2Br2", "space_group": "Cm", "property": "relaxed structure and formation energy", "method": {"name": "r²SCAN", "program": "dft", "known_error": "On oxides and halides in our tests, it missed measured formation enthalpies by 0.07 eV per atom and volumes by 1% on average. Its competing phases and elements may have used any of our builds. Put on one zero, their energies agreed within 0.13 meV per atom in nine of ten, but about one magnetic run in fifty ended in another state."}, "notes": ["A learned potential took the relaxation's first steps, and DFT finished it. No distortion of lower symmetry was looked for, except any that an order of spins or orbitals brings, so the crystal may be unstable against one.", "The values with spin–orbit coupling rest on a further run, with no atom moved. All the others leave it out. In our tests on four compounds of Pb, formation energies lay 0.12 eV per atom below measured enthalpies on average without the coupling, and 0.03 below with it.", "The hull is built from a list of measured and predicted phases of these elements, in the same method. Most of those were relaxed by a learned potential and then loosely by DFT, which in a few left the potential's cell as it was.", "Without spin–orbit coupling, which lowers free atoms of Tl, Pb, Bi and Po, the cohesive energy is too high.", "A label such as O1 counts that element's sites, in the structure's order.", "Our list of phases has no other structure of this formula, so none was compared.", "The gap in r²SCAN is typically 20 to 30% too narrow, by our tests.", "With spin–orbit coupling a gap in r²SCAN is usually too narrow, so it needn't be nearer the real one than the gap without."], "structure": {"cell": {"a": 12.333, "b": 3.977, "c": 7.839, "beta": 122.19}, "sites": [["Sr", "2a", 0, 0, 0], ["Pb", "2a", 0.3858, 0, 0.5397], ["Cd", "2a", 0.1883, 0, 0.7487], ["O", "2a", 0.0013, 0, 0.6858], ["O", "2a", 0.3778, 0, 0.8226], ["Br", "2a", 0.6084, 0, 0.3999], ["Br", "2a", 0.7472, 0, 0.0646]], "relaxed_in": "r²SCAN", "before_relaxation": {"source": "a calculated one from the Open Quantum Materials Database", "space_group": "Cm", "cell": {"a": 12.44, "b": 3.996, "c": 7.727, "beta": 122.09}, "sites": [["Sr", "2a", 0, 0, 0], ["Pb", "2a", 0.3868, 0, 0.5304], ["Cd", "2a", 0.1909, 0, 0.7494], ["O", "2a", 0.0025, 0, 0.6817], ["O", "2a", 0.3807, 0, 0.8245], ["Br", "2a", 0.6122, 0, 0.3988], ["Br", "2a", 0.7498, 0, 0.0694]]}}, "values": {"formation_energy_eV_per_atom": -1.787, "energy_above_hull_meV_per_atom": 0, "cohesive_energy_eV_per_atom": 3.79, "band_gap_eV": 3.26, "gap_is_direct": false, "least_direct_gap_eV": 3.27, "density_g_per_cm3": 6.11, "volume_Å3_per_atom": 23.24, "magnetic_order": "none", "formation_energy_with_spin_orbit_eV_per_atom": -1.747, "band_gap_with_spin_orbit_eV": 3.0, "least_direct_gap_with_spin_orbit_eV": 3.06, "dimensions_of_bonding": 3, "is_polar": true, "nearest_neighbours_Å": {"Cd–O": 2.09, "Pb–O": 2.27, "Sr–O": 2.43, "Cd–Br": 2.95}, "neighbours": {"Sr": "3 O (2 at 2.43 and 1 at 2.47 Å) and 5 Br (2 at 3.33, 1 at 3.41 and 2 at 3.44 Å)", "Pb": "3 O (1 at 2.27 and 2 at 2.36 Å) and 1 Br at 3.46 Å [PbO₃Br, all to one side, with angles of 77, 82, 115 and 140°; 2 more Br at 3.59 Å]", "Cd": "2 O at 2.09 Å (178° apart) and 4 Br (2 at 2.95 and 2 at 3.09 Å) [CdO₂Br₄ octahedron, angles 80 to 97°]", "O1": "1 Cd at 2.09 Å, 2 Pb at 2.36 Å and 1 Sr at 2.47 Å", "O2": "1 Cd at 2.09 Å, 1 Pb at 2.27 Å and 2 Sr at 2.43 Å", "Br1": "2 Cd at 3.09 Å, 2 Sr at 3.33 Å and 1 Pb at 3.46 Å", "Br2": "2 Cd at 2.95 Å (85° apart) and 3 Sr (1 at 3.41 and 2 at 3.44 Å)"}, "shortest_distances_of_other_pairs_Å": {"Pb–Cd": 3.59, "Sr–Pb": 3.68, "Sr–Cd": 3.76, "Sr–Sr": 3.98, "Pb–Pb": 3.98, "Cd–Cd": 3.98}, "lowest_mixture_of_other_formulas": [{"formula": "Sr4OBr6", "space_group": "P6_3mc", "share_of_atoms": 0.393, "formation_energy_eV_per_atom": -2.58, "structure_is_from": "the Materials Project"}, {"formula": "Pb13O10Br6", "space_group": "C2/c", "share_of_atoms": 0.296, "formation_energy_eV_per_atom": -1.257, "structure_is_from": "the Materials Project"}, {"formula": "CdO", "space_group": "Fm-3m", "share_of_atoms": 0.276, "formation_energy_eV_per_atom": -1.257, "structure_is_from": "the Materials Project"}, {"formula": "Pb2CdO2Br2", "space_group": "C2/m", "share_of_atoms": 0.036, "formation_energy_eV_per_atom": -1.257, "structure_is_from": "OQMD"}], "energy_above_that_mixture_meV_per_atom": -10}, "notes_on_the_results": {"notes": ["Through its 3 O and 5 Br, Sr shares faces with 2 Sr and 1 Cd, edges with 2 Pb and 3 Cd, and corners with 4 Sr, 2 Pb and 4 Cd. Through its 3 O and 1 Br, Pb shares edges with 2 Sr and 2 Cd, and corners with 2 Sr, 2 Pb (Pb–O–Pb 115°) and 1 Cd. Through its 2 O and 4 Br, Cd shares a face with 1 Sr, edges with 3 Sr, 2 Pb and 2 Cd, and corners with 4 Sr and 1 Pb.", "The formation energy is relative to fcc Sr (ferromagnetic in r²SCAN, unlike the real metal; the moments lower that metal by about 8 meV per Sr atom), fcc Pb, hcp Cd, O₂ molecules and solid Br₂.", "No moments survive from a start with parallel spins.", "The band gap is indirect, from the zone-boundary point k = (1, 0, 0) to a point near k = (1.08, 0, −0.21). At their nearest, the two edges' k-points lie 0.18 Å⁻¹ apart. The least direct gap lies at the zone-boundary point k = (1, 0, 0). Here k is in the reciprocal axes of the conventional cell."]}, "run_times": {"relaxation_and_ground_state": ["The learned potential PET-MAD, first guess at the structure, which DFT may not use (7 atoms): 14 s on 4 vCPUs (AMD EPYC).", "r²SCAN single point, 3 runs (7 atoms): from 4 s (45 k-points) to 22 s (60 k-points, spin-polarised) on 4 vCPUs, summing to 33 s.", "r²SCAN relaxation (7 atoms, 60 k-points, 5 steps): 29 s on 4 vCPUs (Intel Xeon).", "r²SCAN single point with band energies, 3 runs (7 atoms, 60 k-points): from 12 s (bands at 15 k-points) to 29 s (bands at 132 k-points) on 4 vCPUs (Intel Xeon), summing to 56 s.", "r²SCAN+SOC single point with band energies (7 atoms, 45 k-points, bands at 11 k-points): 24 s on 4 vCPUs (Intel Xeon).", "r²SCAN+SOC single point with band energies (7 atoms, 45 k-points, with a search for the band edges over many further k-points): 9 s on 16 vCPUs (AMD EPYC).", "Together these used 13 vCPU-minutes."]}}